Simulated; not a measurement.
{"material": "amorphous La₀.₆Zr₀.₄O₁.₇ on Si", "family": "amorphous insulators on silicon, germanium and other cubic channels", "design": {"channel": "Si", "host": "La", "guest": "Zr", "share": 0.4, "nitrogen": 0}, "what": "one periodic stack of amorphous La₀.₆Zr₀.₄O₁.₇ and Si(001), with two interfaces", "formula": "La24Zr16O84Si88", "method": "A stack is periodic, with two abrupt interfaces on Si(001), and has no native oxide, interlayer, hydrogen or fixed charge. The insulator has just enough extra anions to take the electrons of the faces' cut bonds. The insulator was melted and quenched between the faces by the learned potential PET-MAD, with every mass set to 25 u, under restraints that keep the channel whole, its back bonds free of anions, the anions apart and the film unpolarised. Then r²SCAN relaxed it for up to about eight steps at one k-point, with the channel's inner planes held, and lined up the two sides by the potentials at their atoms. The insulator's edges are medians over 6 cells of the glass alone, which PET-MAD quenched and r²SCAN relaxed. They are from PBE0 with 1/ε∞ of exact exchange, in one snapshot of PET-MAD's zero-point and 300 K vibrations. The channel's edges are HSE06's at r²SCAN's lattice, with the valence edge raised as spin–orbit coupling raises r²SCAN's. The code is our DFT code, but for the channel's lattice and spin–orbit shift and the glass's ε∞, which are VASP's.", "check_against_measurements": {"summary": "This method failed its check, against internal photoemission from one group on 12 channels and photoemission from seven groups on silicon. Between channels, a change in the insulator's conduction edge over the channel's valence edge was 0.68 eV off (root mean square), where 0.5 was allowed and predicting no change gives 0.70. A change of insulator was 0.69 eV off for electrons, against 0.64, and 0.87 for holes, against 0.92. Without silica, both were about twice as far off as predicting no change. Against internal photoemission, the conduction edges of insulators other than silica lay 0.5 eV too low on silicon, on average, and 0.5 eV too high on germanium. Barriers for holes were 0.7 eV too high on average, and Al₂O₃'s and HfO₂'s on silicon 0.9 to 2.3 eV too high. Nine of the alloy channels weren't compared, SiGe among them. The channel's gap, which the barrier for electrons subtracts, is unchecked, as are the density, the permittivity and the bonds.", "properties": {}}, "caveats": ["The potential feels no long-range field, and it sets where the ions near the interface end up, and so the interface's dipole. Melting eight pairs again in r²SCAN moved their mean barriers by up to 0.7 eV, and the standard errors leave that out.", "A stack has a gap if r²SCAN gives it over 0.3 eV at its one k-point. The others are averaged in, and the mean is unsound if they are the majority.", "By our own rule, a cell is partly crystallised if its cations' strongest Bragg peak is over half a perfect crystal's. Glassy ones have 0.15 to 0.4 of it, and some lie between.", "The hybrid's gaps of these glasses can miss those of real films by about 2 eV either way. Silica's is 9.9 eV against a measured 8.9 (Afanas'ev and Stesmans, 2000)."], "against_photoemission": "This very pair wasn't compared. In the check's AlLaO₃ on Si, the insulator's conduction edge over the channel's valence edge is within 0.1 eV of one group's measured value, and the barrier for holes is 0.36 eV above what follows from that group's gap of the insulator. In the check's LaLuO₃ on Si, the insulator's conduction edge over the channel's valence edge is 0.12 eV below one group's measured value, and the barrier for holes is 0.21 eV above what follows from that group's gap of the insulator. In the check's LaScO₃ on Si, the insulator's conduction edge over the channel's valence edge is 0.18 eV below one group's measured value, and the barrier for holes is within 0.1 eV of what follows from that group's gap of the insulator. This design may miss by another amount.", "this_stack": {"electron_barrier_ev": 1.212, "hole_barrier_ev": 3.22, "r2scan_gap_at_one_k_point_ev": 1.242}, "mean_of_all_stacks": {"electron_barrier_ev": 1.835, "hole_barrier_ev": 2.598, "percent_with_a_gap": 100.0}, "partly_crystallised": false, "strongest_bragg_peak_of_the_cations": 0.209, "mean_atom_of_the_channel_faces": {"bonds_to_insulator_anions": 2.125, "bonds_to_insulator_cations": 0.0, "bonds_along_the_face": 0.0, "share_with_under_four_bonds": 0.0}, "largest_force_left_ev_angstrom": 0.093, "quench_ps": 13.8, "structure_from_learned_potential": {"lattice_angstrom": [[10.88, 0.0, 0.0], [0.0, 10.88, 0.0], [0.0, 0.0, 31.027]], "sites_fractional": [["Si", 0.9785, 0.9735, 0.4427], ["Si", 0.2595, 0.2641, 0.4337], ["Si", 0.021, 0.5221, 0.4427], ["Si", 0.223, 0.7342, 0.4383], ["Si", 0.5308, 0.0224, 0.4392], ["Si", 0.7239, 0.2413, 0.4402], ["Si", 0.4784, 0.4735, 0.4363], ["Si", 0.7651, 0.7731, 0.439], ["Si", 0.1194, 0.3802, 0.3943], ["Si", 0.3753, 0.1184, 0.3956], ["Si", 0.1153, 0.8714, 0.3943], ["Si", 0.3734, 0.628, 0.397], ["Si", 0.6213, 0.3724, 0.3924], ["Si", 0.8744, 0.1268, 0.3998], ["Si", 0.6309, 0.8815, 0.3937], ["Si", 0.874, 0.6245, 0.3981], ["Si", 0.9971, 0.2489, 0.3524], ["Si", 0.2468, 0.9964, 0.3518], ["Si", 0.9943, 0.7464, 0.3505], ["Si", 0.2508, 0.5025, 0.351], ["Si", 0.4968, 0.2455, 0.35], ["Si", 0.7553, 0.0055, 0.3509], ["Si", 0.5006, 0.7514, 0.3523], ["Si", 0.7506, 0.501, 0.3519], ["Si", 0.125, 0.125, 0.3068], ["Si", 0.375, 0.375, 0.3068], ["Si", 0.125, 0.625, 0.3068], ["Si", 0.375, 0.875, 0.3068], ["Si", 0.625, 0.125, 0.3068], ["Si", 0.875, 0.375, 0.3068], ["Si", 0.625, 0.625, 0.3068], ["Si", 0.875, 0.875, 0.3068], ["Si", 0.0, 0.0, 0.263], ["Si", 0.25, 0.25, 0.263], ["Si", 0.0, 0.5, 0.263], ["Si", 0.25, 0.75, 0.263], ["Si", 0.5, 0.0, 0.263], ["Si", 0.75, 0.25, 0.263], ["Si", 0.5, 0.5, 0.263], ["Si", 0.75, 0.75, 0.263], ["Si", 0.125, 0.375, 0.2192], ["Si", 0.375, 0.125, 0.2192], ["Si", 0.125, 0.875, 0.2192], ["Si", 0.375, 0.625, 0.2192], ["Si", 0.625, 0.375, 0.2192], ["Si", 0.875, 0.125, 0.2192], ["Si", 0.625, 0.875, 0.2192], ["Si", 0.875, 0.625, 0.2192], ["Si", 0.0, 0.25, 0.1753], ["Si", 0.25, 0.0, 0.1753], ["Si", 0.0, 0.75, 0.1753], ["Si", 0.25, 0.5, 0.1753], ["Si", 0.5, 0.25, 0.1753], ["Si", 0.75, 0.0, 0.1753], ["Si", 0.5, 0.75, 0.1753], ["Si", 0.75, 0.5, 0.1753], ["Si", 0.125, 0.125, 0.1315], ["Si", 0.375, 0.375, 0.1315], ["Si", 0.125, 0.625, 0.1315], ["Si", 0.375, 0.875, 0.1315], ["Si", 0.625, 0.125, 0.1315], ["Si", 0.875, 0.375, 0.1315], ["Si", 0.625, 0.625, 0.1315], ["Si", 0.875, 0.875, 0.1315], ["Si", 0.0041, 0.003, 0.0846], ["Si", 0.2448, 0.2535, 0.0883], ["Si", 0.9993, 0.4998, 0.0855], ["Si", 0.2504, 0.7519, 0.0857], ["Si", 0.505, 0.9946, 0.0866], ["Si", 0.7572, 0.2435, 0.0858], ["Si", 0.5016, 0.4994, 0.09], ["Si", 0.7514, 0.7477, 0.0865], ["Si", 0.1107, 0.3618, 0.0425], ["Si", 0.3804, 0.13, 0.0474], ["Si", 0.1382, 0.8883, 0.0385], ["Si", 0.3833, 0.6245, 0.0461], ["Si", 0.63, 0.3762, 0.0469], ["Si", 0.8828, 0.1264, 0.0362], ["Si", 0.6235, 0.8629, 0.0408], ["Si", 0.8741, 0.6266, 0.0387], ["Si", 0.019, 0.1971, 0.9768], ["Si", 0.2648, 0.037, 0.9935], ["Si", 0.9886, 0.7812, 0.9987], ["Si", 0.2617, 0.4785, 0.0082], ["Si", 0.4768, 0.2825, 0.0069], ["Si", 0.7682, 0.9719, 0.9986], ["Si", 0.522, 0.722, 0.99], ["Si", 0.7198, 0.5099, 0.9975], ["O", 0.2221, 0.8537, 0.8964], ["O", 0.0612, 0.7408, 0.9535], ["O", 0.8168, 0.6777, 0.6976], ["O", 0.9737, 0.4733, 0.4894], ["Zr", 0.7017, 0.8461, 0.9005], ["O", 0.3546, 0.2309, 0.7714], ["Zr", 0.838, 0.8645, 0.707], ["La", 0.2741, 0.9933, 0.5166], ["O", 0.8518, 0.1172, 0.5531], ["O", 0.5837, 0.5748, 0.9843], ["O", 0.0072, 0.8426, 0.8232], ["O", 0.6222, 0.1356, 0.4553], ["O", 0.7636, 0.8355, 0.7708], ["O", 0.9853, 0.2268, 0.6473], ["Zr", 0.3409, 0.9813, 0.8766], ["O", 0.3868, 0.8769, 0.7295], ["La", 0.781, 0.0356, 0.8015], ["Zr", 0.5494, 0.408, 0.6287], ["O", 0.6953, 0.9069, 0.5593], ["O", 0.1646, 0.1485, 0.9795], ["O", 0.0338, 0.0187, 0.4892], ["O", 0.2954, 0.5502, 0.5494], ["O", 0.9062, 0.8656, 0.6394], ["La", 0.2671, 0.264, 0.9186], ["Zr", 0.3579, 0.2859, 0.7011], ["O", 0.6973, 0.2655, 0.6339], ["O", 0.2077, 0.5309, 0.9615], ["Zr", 0.2543, 0.6946, 0.9292], ["La", 0.5351, 0.7839, 0.7898], ["Zr", 0.1595, 0.2097, 0.8095], ["O", 0.2078, 0.2176, 0.4798], ["O", 0.5829, 0.6635, 0.5629], ["O", 0.1807, 0.6996, 0.6018], ["La", 0.1267, 0.8482, 0.6471], ["O", 0.4442, 0.5647, 0.6322], ["O", 0.1613, 0.6819, 0.7039], ["Zr", 0.3652, 0.6809, 0.5865], ["O", 0.7062, 0.512, 0.6436], ["O", 0.7698, 0.3088, 0.4841], ["La", 0.0635, 0.5463, 0.5661], ["Zr", 0.3035, 0.538, 0.8424], ["O", 0.7704, 0.4676, 0.9498], ["O", 0.1353, 0.3357, 0.5595], ["O", 0.2553, 0.4435, 0.7078], ["O", 0.3873, 0.7553, 0.968], ["O", 0.3875, 0.3065, 0.6373], ["O", 0.1315, 0.9895, 0.583], ["O", 0.186, 0.0537, 0.7725], ["La", 0.5966, 0.5554, 0.9002], ["O", 0.3745, 0.808, 0.6449], ["O", 0.9726, 0.1873, 0.8253], ["O", 0.6891, 0.722, 0.4809], ["O", 0.2629, 0.8125, 0.479], ["Zr", 0.0819, 0.5191, 0.7103], ["O", 0.3616, 0.3715, 0.9882], ["La", 0.0091, 0.9104, 0.8963], ["O", 0.3216, 0.6466, 0.7916], ["Zr", 0.384, 0.0387, 0.7625], ["Zr", 0.5726, 0.1127, 0.9166], ["O", 0.8745, 0.4035, 0.5725], ["O", 0.5318, 0.4945, 0.4842], ["O", 0.0049, 0.4989, 0.6509], ["Zr", 0.5745, 0.8164, 0.526], ["O", 0.1556, 0.5994, 0.8785], ["O", 0.647, 0.7235, 0.8526], ["O", 0.5268, 0.239, 0.9596], ["La", 0.7474, 0.7193, 0.6182], ["O", 0.6693, 0.215, 0.877], ["O", 0.7163, 0.2392, 0.781], ["O", 0.8287, 0.0525, 0.725], ["O", 0.8866, 0.4526, 0.8628], ["O", 0.7402, 0.5326, 0.7785], ["O", 0.8598, 0.7352, 0.8954], ["O", 0.4056, 0.8348, 0.5529], ["O", 0.0304, 0.3188, 0.9429], ["O", 0.3671, 0.3693, 0.4472], ["O", 0.3418, 0.0372, 0.9471], ["O", 0.5554, 0.0294, 0.7887], ["O", 0.876, 0.873, 0.9797], ["La", 0.8626, 0.6799, 0.8179], ["O", 0.4247, 0.1663, 0.8772], ["La", 0.8886, 0.3764, 0.7868], ["O", 0.3495, 0.9148, 0.8161], ["O", 0.6966, 0.0097, 0.9531], ["La", 0.3753, 0.6352, 0.6998], ["La", 0.9769, 0.2539, 0.5144], ["O", 0.533, 0.9477, 0.8864], ["La", 0.9762, 0.5409, 0.9251], ["O", 0.0253, 0.8981, 0.7179], ["La", 0.6774, 0.1957, 0.7051], ["La", 0.0358, 0.1295, 0.7125], ["La", 0.5314, 0.2725, 0.8179], ["La", 0.2043, 0.1897, 0.608], ["O", 0.1278, 0.6241, 0.4541], ["O", 0.1936, 0.1035, 0.8675], ["O", 0.5387, 0.3826, 0.7015], ["Zr", 0.7053, 0.5402, 0.7155], ["O", 0.4962, 0.9569, 0.4849], ["O", 0.61, 0.7556, 0.9452], ["O", 0.8074, 0.9831, 0.8735], ["O", 0.3925, 0.6299, 0.8914], ["O", 0.964, 0.0996, 0.9399], ["O", 0.5682, 0.368, 0.5657], ["Zr", 0.8703, 0.3671, 0.6366], ["La", 0.6401, 0.1418, 0.5694], ["La", 0.8773, 0.2394, 0.891], ["O", 0.5618, 0.6549, 0.7305], ["O", 0.87, 0.8722, 0.4586], ["La", 0.362, 0.3611, 0.5276], ["O", 0.2309, 0.3557, 0.846], ["O", 0.359, 0.1606, 0.554], ["Zr", 0.4905, 0.9416, 0.6675], ["O", 0.4712, 0.1085, 0.706], ["O", 0.6595, 0.8823, 0.678], ["O", 0.0059, 0.5671, 0.7665], ["O", 0.4799, 0.4568, 0.8461], ["O", 0.0811, 0.3024, 0.7571], ["La", 0.924, 0.9248, 0.5534], ["O", 0.8248, 0.3796, 0.708], ["La", 0.1597, 0.8185, 0.7753], ["O", 0.2324, 0.156, 0.6841], ["O", 0.8818, 0.6834, 0.5636], ["O", 0.5287, 0.0467, 0.62], ["La", 0.7197, 0.5073, 0.5232]]}, "structure_after_r2scan": {"lattice_angstrom": [[10.88, 0.0, 0.0], [0.0, 10.88, 0.0], [0.0, 0.0, 31.027]], "sites_fractional": [["Si", 0.9781, 0.9746, 0.4424], ["Si", 0.2594, 0.2639, 0.4337], ["Si", 0.0199, 0.5238, 0.4426], ["Si", 0.2221, 0.7346, 0.4386], ["Si", 0.5305, 0.0228, 0.4395], ["Si", 0.7236, 0.2409, 0.4398], ["Si", 0.4776, 0.4728, 0.4359], ["Si", 0.7661, 0.7737, 0.4388], ["Si", 0.119, 0.3805, 0.3947], ["Si", 0.375, 0.1183, 0.3958], ["Si", 0.1156, 0.872, 0.3945], ["Si", 0.3727, 0.6282, 0.3975], ["Si", 0.6209, 0.3725, 0.3922], ["Si", 0.8743, 0.127, 0.3996], ["Si", 0.6297, 0.881, 0.394], ["Si", 0.8736, 0.6249, 0.3979], ["Si", 0.9975, 0.2493, 0.3522], ["Si", 0.2469, 0.9963, 0.3516], ["Si", 0.9949, 0.7471, 0.3504], ["Si", 0.2508, 0.5026, 0.3511], ["Si", 0.4967, 0.2451, 0.3498], ["Si", 0.7545, 0.0047, 0.3508], ["Si", 0.4998, 0.7507, 0.3522], ["Si", 0.7504, 0.5007, 0.3516], ["Si", 0.125, 0.125, 0.3068], ["Si", 0.375, 0.375, 0.3068], ["Si", 0.125, 0.625, 0.3068], ["Si", 0.375, 0.875, 0.3068], ["Si", 0.625, 0.125, 0.3068], ["Si", 0.875, 0.375, 0.3068], ["Si", 0.625, 0.625, 0.3068], ["Si", 0.875, 0.875, 0.3068], ["Si", 0.0, 0.0, 0.263], ["Si", 0.25, 0.25, 0.263], ["Si", 0.0, 0.5, 0.263], ["Si", 0.25, 0.75, 0.263], ["Si", 0.5, 0.0, 0.263], ["Si", 0.75, 0.25, 0.263], ["Si", 0.5, 0.5, 0.263], ["Si", 0.75, 0.75, 0.263], ["Si", 0.125, 0.375, 0.2192], ["Si", 0.375, 0.125, 0.2192], ["Si", 0.125, 0.875, 0.2192], ["Si", 0.375, 0.625, 0.2192], ["Si", 0.625, 0.375, 0.2192], ["Si", 0.875, 0.125, 0.2192], ["Si", 0.625, 0.875, 0.2192], ["Si", 0.875, 0.625, 0.2192], ["Si", 0.0, 0.25, 0.1753], ["Si", 0.25, 0.0, 0.1753], ["Si", 0.0, 0.75, 0.1753], ["Si", 0.25, 0.5, 0.1753], ["Si", 0.5, 0.25, 0.1753], ["Si", 0.75, 0.0, 0.1753], ["Si", 0.5, 0.75, 0.1753], ["Si", 0.75, 0.5, 0.1753], ["Si", 0.125, 0.125, 0.1315], ["Si", 0.375, 0.375, 0.1315], ["Si", 0.125, 0.625, 0.1315], ["Si", 0.375, 0.875, 0.1315], ["Si", 0.625, 0.125, 0.1315], ["Si", 0.875, 0.375, 0.1315], ["Si", 0.625, 0.625, 0.1315], ["Si", 0.875, 0.875, 0.1315], ["Si", 0.0033, 0.0039, 0.0849], ["Si", 0.2447, 0.2531, 0.0885], ["Si", 0.999, 0.4989, 0.0855], ["Si", 0.2509, 0.7513, 0.0861], ["Si", 0.5055, 0.9942, 0.087], ["Si", 0.7566, 0.2439, 0.0865], ["Si", 0.5007, 0.5, 0.0903], ["Si", 0.7505, 0.748, 0.0865], ["Si", 0.11, 0.3607, 0.042], ["Si", 0.381, 0.1294, 0.0481], ["Si", 0.138, 0.8881, 0.0393], ["Si", 0.3825, 0.6245, 0.046], ["Si", 0.6291, 0.3755, 0.0478], ["Si", 0.8799, 0.127, 0.0372], ["Si", 0.6222, 0.8634, 0.0409], ["Si", 0.8731, 0.6254, 0.0389], ["Si", 0.0196, 0.2064, 0.9815], ["Si", 0.2632, 0.0382, 0.9948], ["Si", 0.9864, 0.7823, 1.0], ["Si", 0.2607, 0.4792, 0.0089], ["Si", 0.4755, 0.2831, 0.0075], ["Si", 0.767, 0.9737, 1.0], ["Si", 0.5184, 0.7212, 0.9929], ["Si", 0.7183, 0.5081, 0.9982], ["O", 0.2188, 0.8553, 0.8981], ["O", 0.0597, 0.7425, 0.955], ["O", 0.8169, 0.6803, 0.6997], ["O", 0.9703, 0.4753, 0.4894], ["Zr", 0.7007, 0.8457, 0.903], ["O", 0.3541, 0.2319, 0.7718], ["Zr", 0.8355, 0.8684, 0.7081], ["La", 0.2751, 0.994, 0.5169], ["O", 0.8494, 0.1214, 0.5531], ["O", 0.5825, 0.5734, 0.9855], ["O", 0.0071, 0.8439, 0.8251], ["O", 0.6223, 0.1358, 0.4555], ["O", 0.7601, 0.8395, 0.7726], ["O", 0.9856, 0.2306, 0.6479], ["Zr", 0.3395, 0.9795, 0.8778], ["O", 0.3874, 0.8777, 0.7304], ["La", 0.7745, 0.0395, 0.8036], ["Zr", 0.548, 0.4092, 0.6291], ["O", 0.6942, 0.9082, 0.5595], ["O", 0.1635, 0.1491, 0.9812], ["O", 0.033, 0.02, 0.4891], ["O", 0.2949, 0.5521, 0.5499], ["O", 0.9041, 0.8696, 0.6417], ["La", 0.2611, 0.2625, 0.9192], ["Zr", 0.3563, 0.2876, 0.702], ["O", 0.6962, 0.2681, 0.6342], ["O", 0.2065, 0.5326, 0.9625], ["Zr", 0.2532, 0.6972, 0.9309], ["La", 0.5325, 0.7838, 0.7912], ["Zr", 0.1519, 0.2073, 0.812], ["O", 0.2088, 0.2165, 0.4799], ["O", 0.5911, 0.663, 0.5633], ["O", 0.1808, 0.698, 0.604], ["La", 0.1227, 0.8482, 0.6477], ["O", 0.4444, 0.5664, 0.6327], ["O", 0.1593, 0.6846, 0.7055], ["Zr", 0.3633, 0.6821, 0.5877], ["O", 0.7043, 0.5146, 0.6452], ["O", 0.7695, 0.3085, 0.4837], ["La", 0.0627, 0.5491, 0.5659], ["Zr", 0.2989, 0.538, 0.8439], ["O", 0.7686, 0.4648, 0.9505], ["O", 0.1349, 0.3357, 0.5597], ["O", 0.2493, 0.4432, 0.708], ["O", 0.3867, 0.7585, 0.9685], ["O", 0.3857, 0.3089, 0.6379], ["O", 0.1315, 0.9921, 0.5838], ["O", 0.1834, 0.0539, 0.7742], ["La", 0.5919, 0.558, 0.902], ["O", 0.3734, 0.8084, 0.6457], ["O", 0.9671, 0.1906, 0.8294], ["O", 0.6924, 0.7211, 0.4812], ["O", 0.2624, 0.8127, 0.4796], ["Zr", 0.078, 0.5232, 0.7111], ["O", 0.361, 0.3725, 0.989], ["La", 0.0082, 0.9183, 0.898], ["O", 0.3209, 0.6461, 0.7929], ["Zr", 0.3809, 0.0398, 0.7633], ["Zr", 0.5693, 0.1124, 0.9175], ["O", 0.873, 0.4096, 0.5735], ["O", 0.531, 0.4944, 0.484], ["O", 0.0013, 0.5031, 0.6515], ["Zr", 0.576, 0.8145, 0.526], ["O", 0.1531, 0.6005, 0.8793], ["O", 0.6451, 0.7257, 0.8543], ["O", 0.5274, 0.2403, 0.9604], ["La", 0.7501, 0.7201, 0.6186], ["O", 0.6666, 0.2124, 0.8769], ["O", 0.7119, 0.2423, 0.7814], ["O", 0.8272, 0.056, 0.7264], ["O", 0.8844, 0.4567, 0.8634], ["O", 0.739, 0.5349, 0.7798], ["O", 0.8583, 0.737, 0.8972], ["O", 0.4076, 0.833, 0.5534], ["O", 0.0302, 0.325, 0.9453], ["O", 0.3667, 0.369, 0.4473], ["O", 0.3395, 0.0378, 0.9484], ["O", 0.5503, 0.0316, 0.7908], ["O", 0.8755, 0.8756, 0.9809], ["La", 0.8608, 0.6841, 0.8195], ["O", 0.4208, 0.1639, 0.8784], ["La", 0.8855, 0.3775, 0.7888], ["O", 0.3462, 0.9146, 0.8169], ["O", 0.6953, 0.0121, 0.9544], ["La", 0.3729, 0.6352, 0.7005], ["La", 0.9766, 0.2545, 0.5141], ["O", 0.5299, 0.9458, 0.8884], ["La", 0.9763, 0.545, 0.9248], ["O", 0.0233, 0.9003, 0.719], ["La", 0.6753, 0.1983, 0.7056], ["La", 0.0353, 0.1312, 0.7128], ["La", 0.5274, 0.2732, 0.8189], ["La", 0.2057, 0.1907, 0.6085], ["O", 0.1259, 0.6257, 0.455], ["O", 0.1886, 0.1011, 0.8697], ["O", 0.5341, 0.3828, 0.7025], ["Zr", 0.7047, 0.5429, 0.7166], ["O", 0.4964, 0.9582, 0.4856], ["O", 0.6098, 0.7555, 0.9476], ["O", 0.8054, 0.983, 0.8752], ["O", 0.3887, 0.633, 0.8918], ["O", 0.9623, 0.1083, 0.9432], ["O", 0.5654, 0.3687, 0.566], ["Zr", 0.8692, 0.3693, 0.6372], ["La", 0.6344, 0.1413, 0.5692], ["La", 0.8718, 0.2453, 0.8954], ["O", 0.559, 0.6536, 0.7315], ["O", 0.8705, 0.8728, 0.4584], ["La", 0.3592, 0.3625, 0.5279], ["O", 0.2243, 0.3538, 0.8477], ["O", 0.3633, 0.1611, 0.5538], ["Zr", 0.4889, 0.9419, 0.6687], ["O", 0.4707, 0.1086, 0.7071], ["O", 0.6582, 0.8827, 0.6787], ["O", 0.0054, 0.5686, 0.7682], ["O", 0.473, 0.4521, 0.8504], ["O", 0.0751, 0.2973, 0.7597], ["La", 0.9228, 0.9285, 0.5534], ["O", 0.8227, 0.3809, 0.7089], ["La", 0.1579, 0.8172, 0.7769], ["O", 0.2329, 0.1542, 0.6845], ["O", 0.8924, 0.6955, 0.5654], ["O", 0.5285, 0.0481, 0.6217], ["La", 0.7186, 0.5055, 0.5223]]}, "definitions": "The barrier for holes is the channel's valence edge less the insulator's, and that for electrons is the insulator's conduction edge less the channel's. By our own rule, the glass's valence edge passes over one filled level for every 20 anions, which in oxides usually puts it 0.2 to 0.7 eV under the highest, and with nitrogen can put it further. Its conduction edge passes over up to as many empty levels that are spread over fewer than ten atoms.", "run_times": ["r²SCAN and HSE06 on the channel's crystal in our DFT code (8 atoms): 26 s on 16 vCPUs (Intel Xeon).", "melt, quench and vibrations of the glass with PET-MAD, 6 runs (100 atoms): 2,197 to 2,716 s each on 4 vCPUs (AMD EPYC).", "r²SCAN relaxation of the glass in our DFT code, 6 runs (100 atoms): 167 to 1,066 s each on 16 vCPUs (AMD EPYC, Intel Xeon).", "levels of the glass in our DFT code, once with HSE06 and twice with dielectric-dependent PBE0, 6 runs (100 atoms): 274 to 711 s each on 16 vCPUs (AMD EPYC, Intel Xeon).", "melt and quench of the insulator on the channel with PET-MAD, 10 runs (212 atoms): 546 to 983 s each on 16 vCPUs (AMD EPYC, Intel Xeon).", "r²SCAN relaxation of the stack in our DFT code, 10 runs (212 atoms): 111 to 246 s each on 16 vCPUs (AMD EPYC, Intel Xeon)."]}